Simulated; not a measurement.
{"material": "amorphous Hf₂P₂O₉ on 4H-SiC", "family": "amorphous insulators on GaN and silicon carbide", "design": {"channel": "4H-SiC", "host": "P", "guest": "Hf", "share": 0.5, "nitrogen": 0}, "what": "one periodic stack of amorphous Hf₂P₂O₉ and 4H-SiC(0001), with two interfaces", "formula": "Hf16C120H24O84P16Si120", "method": "Quenched from the melt with the learned potential PET-MAD, and partly relaxed in r²SCAN with the channel's inner planes held. The barriers use this stack's line-up, HSE06 edges for the channel, and dielectric-dependent PBE0 edges for the vibrating glass. The channel is two mirrored halves, whose backs are capped with hydrogen and face each other across a gap.", "check_against_measurements": {"summary": "Barriers for holes were compared with 18 photoemission values from three groups, mostly of simple oxides on GaN. A change of insulator within one group's values was 0.63 eV off, against 1.03 eV for predicting no change, but among the metal oxides alone it was hardly better than predicting no change. Barriers for electrons failed the same check (1.6 eV off, no better than no change), and oxynitrides, the interface's own dipole and the other properties are unchecked.", "properties": {"barrier for holes": {"bar": "missed, with an error in a change of 0.63 eV, where 0.5 was allowed and predicting no change gives 1.03", "least_change_taken_as_resolved": "0.65 eV"}}, "failed": {"barrier for electrons": "an error in a change of 1.63 eV, against a bar of 0.50 and 1.60 for predicting no change"}}, "known_limit": "Against 12 measured cases on GaN and SiC, ten of this method's conduction edges were within about 0.8 eV, as often high as low. MgO's was about 3 eV too low, and that of an oxide of Al and Ti 1.5 eV too high. So a change in the barrier for electrons between insulators was no better than predicting none.", "caveats": ["By our own rule, a cell is partly crystallised if its cations' strongest Bragg peak is over half a perfect crystal's. Glassy ones have 0.15 to 0.4 of it, and some lie between.", "The hybrid's gaps of these glasses can miss those of real films by about 2 eV either way. Silica's is 9.9 eV against a measured 8.9 (Afanas'ev and Stesmans, 2000), and MgO's barriers on GaN are 2.3 eV for holes and 0.1 for electrons, against a measured 1.2 and 2.8 (Supardan and colleagues, 2019)."], "against_photoemission": "This very pair wasn't compared. In the check's Al₂Hf₂O₇ on 4H-SiC, the insulator's conduction edge over the channel's valence edge is 0.24 eV below one group's measured value, and the barrier for holes is 1.01 eV above one group's measured value. In the check's HfO₂ on 4H-SiC, the insulator's conduction edge over the channel's valence edge is 0.23 eV above one group's measured value, and the barrier for holes is 0.57 eV above one group's measured value. This design may miss by another amount.", "quench_ps": 13.8, "partly_crystallised": false, "strongest_bragg_peak_of_the_cations": 0.267, "barriers_ev": {"electrons": 0.829, "holes": 4.352}, "r2scan_gap_at_one_k_point_ev": 0.565, "largest_force_left_ev_angstrom": 0.108, "structure_from_learned_potential": {"lattice_angstrom": [[9.228, 5.328, 0.0], [-9.228, 5.328, 0.0], [0.0, 0.0, 49.152]], "sites_fractional": [["Si", 0.9998, 0.5013, 0.5595], ["Si", 0.17, 0.8331, 0.5568], ["Si", 0.0032, 0.9994, 0.557], ["Si", 0.1633, 0.3311, 0.5545], ["Si", 0.3292, 0.6628, 0.5579], ["Si", 0.3293, 0.1672, 0.5546], ["Si", 0.4938, 0.4982, 0.5584], ["Si", 0.6695, 0.8363, 0.5582], ["Si", 0.5035, 0.0053, 0.5575], ["Si", 0.6583, 0.3285, 0.557], ["Si", 0.8334, 0.6679, 0.5572], ["Si", 0.8377, 0.1724, 0.5567], ["C", 0.1646, 0.6648, 0.5447], ["C", 0.3358, 0.0011, 0.5442], ["C", 0.1628, 0.1648, 0.5427], ["C", 0.3319, 0.5001, 0.5439], ["C", 0.4997, 0.8342, 0.5466], ["C", 0.4979, 0.3352, 0.5441], ["C", 0.6642, 0.6662, 0.5455], ["C", 0.8357, 0.0022, 0.5451], ["C", 0.6679, 0.1681, 0.5442], ["C", 0.8302, 0.4975, 0.5465], ["C", 0.0016, 0.8325, 0.5443], ["C", 0.0002, 0.3383, 0.5439], ["Si", 0.1658, 0.6656, 0.5065], ["Si", 0.3339, 0.9998, 0.506], ["Si", 0.1654, 0.1658, 0.5053], ["Si", 0.3334, 0.5004, 0.5061], ["Si", 0.4998, 0.8335, 0.507], ["Si", 0.5, 0.3343, 0.506], ["Si", 0.6659, 0.6664, 0.5068], ["Si", 0.8339, 0.0003, 0.5065], ["Si", 0.6667, 0.1669, 0.5061], ["Si", 0.833, 0.4993, 0.507], ["Si", 0.0003, 0.8332, 0.5062], ["Si", 0.9999, 0.3349, 0.506], ["C", 0.1667, 0.5, 0.4936], ["C", 0.3333, 0.8333, 0.4936], ["C", 0.1667, 1.0, 0.4936], ["C", 0.3333, 0.3333, 0.4936], ["C", 0.5, 0.6667, 0.4936], ["C", 0.5, 0.1667, 0.4936], ["C", 0.6667, 0.5, 0.4936], ["C", 0.8333, 0.8333, 0.4936], ["C", 0.6667, 1.0, 0.4936], ["C", 0.8333, 0.3333, 0.4936], ["C", 0.0, 0.6667, 0.4936], ["C", 0.0, 0.1667, 0.4936], ["Si", 0.1667, 0.5, 0.4551], ["Si", 0.3333, 0.8333, 0.4551], ["Si", 0.1667, 1.0, 0.4551], ["Si", 0.3333, 0.3333, 0.4551], ["Si", 0.5, 0.6667, 0.4551], ["Si", 0.5, 0.1667, 0.4551], ["Si", 0.6667, 0.5, 0.4551], ["Si", 0.8333, 0.8333, 0.4551], ["Si", 0.6667, 1.0, 0.4551], ["Si", 0.8333, 0.3333, 0.4551], ["Si", 0.0, 0.6667, 0.4551], ["Si", 0.0, 0.1667, 0.4551], ["C", 0.1667, 0.6667, 0.4423], ["C", 0.3333, 0.0, 0.4423], ["C", 0.1667, 0.1667, 0.4423], ["C", 0.3333, 0.5, 0.4423], ["C", 0.5, 0.8333, 0.4423], ["C", 0.5, 0.3333, 0.4423], ["C", 0.6667, 0.6667, 0.4423], ["C", 0.8333, 0.0, 0.4423], ["C", 0.6667, 0.1667, 0.4423], ["C", 0.8333, 0.5, 0.4423], ["C", 0.0, 0.8333, 0.4423], ["C", 0.0, 0.3333, 0.4423], ["Si", 0.1667, 0.6667, 0.4038], ["Si", 0.3333, 0.0, 0.4038], ["Si", 0.1667, 0.1667, 0.4038], ["Si", 0.3333, 0.5, 0.4038], ["Si", 0.5, 0.8333, 0.4038], ["Si", 0.5, 0.3333, 0.4038], ["Si", 0.6667, 0.6667, 0.4038], ["Si", 0.8333, 0.0, 0.4038], ["Si", 0.6667, 0.1667, 0.4038], ["Si", 0.8333, 0.5, 0.4038], ["Si", 0.0, 0.8333, 0.4038], ["Si", 0.0, 0.3333, 0.4038], ["C", 1.0, 0.5, 0.3912], ["C", 0.1667, 0.8333, 0.3912], ["C", 0.0, 0.0, 0.3912], ["C", 0.1667, 0.3333, 0.3912], ["C", 0.3333, 0.6667, 0.3912], ["C", 0.3333, 0.1667, 0.3912], ["C", 0.5, 0.5, 0.3912], ["C", 0.6667, 0.8333, 0.3912], ["C", 0.5, 1.0, 0.3912], ["C", 0.6667, 0.3333, 0.3912], ["C", 0.8333, 0.6667, 0.3912], ["C", 0.8333, 0.1667, 0.3912], ["Si", 1.0, 0.5, 0.3526], ["Si", 0.1667, 0.8333, 0.3526], ["Si", 0.0, 0.0, 0.3526], ["Si", 0.1667, 0.3333, 0.3526], ["Si", 0.3333, 0.6667, 0.3526], ["Si", 0.3333, 0.1667, 0.3526], ["Si", 0.5, 0.5, 0.3526], ["Si", 0.6667, 0.8333, 0.3526], ["Si", 0.5, 1.0, 0.3526], ["Si", 0.6667, 0.3333, 0.3526], ["Si", 0.8333, 0.6667, 0.3526], ["Si", 0.8333, 0.1667, 0.3526], ["C", 0.1667, 0.6667, 0.3398], ["C", 0.3333, 0.0, 0.3398], ["C", 0.1667, 0.1667, 0.3398], ["C", 0.3333, 0.5, 0.3398], ["C", 0.5, 0.8333, 0.3398], ["C", 0.5, 0.3333, 0.3398], ["C", 0.6667, 0.6667, 0.3398], ["C", 0.8333, 0.0, 0.3398], ["C", 0.6667, 0.1667, 0.3398], ["C", 0.8333, 0.5, 0.3398], ["C", 0.0, 0.8333, 0.3398], ["C", 0.0, 0.3333, 0.3398], ["H", 0.1667, 0.6667, 0.318], ["H", 0.3333, 0.0, 0.318], ["H", 0.1667, 0.1667, 0.318], ["H", 0.3333, 0.5, 0.318], ["H", 0.5, 0.8333, 0.318], ["H", 0.5, 0.3333, 0.318], ["H", 0.6667, 0.6667, 0.318], ["H", 0.8333, 0.0, 0.318], ["H", 0.6667, 0.1667, 0.318], ["H", 0.8333, 0.5, 0.318], ["H", 0.0, 0.8333, 0.318], ["H", 0.0, 0.3333, 0.318], ["Si", 0.9971, 0.4995, 0.0003], ["Si", 0.17, 0.8333, 0.9995], ["Si", 0.996, 0.9976, 0.0007], ["Si", 0.1677, 0.3346, 0.0006], ["Si", 0.3296, 0.6697, 0.9991], ["Si", 0.3278, 0.1702, 0.9984], ["Si", 0.5045, 0.505, 0.9993], ["Si", 0.6711, 0.837, 0.9994], ["Si", 0.5055, 0.0063, 0.999], ["Si", 0.6742, 0.337, 0.9987], ["Si", 0.8362, 0.6667, 0.9997], ["Si", 0.8374, 0.169, 0.9993], ["C", 0.1663, 0.6676, 0.0132], ["C", 0.335, 0.0051, 0.0111], ["C", 0.1652, 0.1675, 0.0131], ["C", 0.3359, 0.5044, 0.0116], ["C", 0.4997, 0.8348, 0.0114], ["C", 0.5, 0.3342, 0.0107], ["C", 0.6691, 0.6686, 0.0123], ["C", 0.8331, 0.0015, 0.0139], ["C", 0.6699, 0.1692, 0.0125], ["C", 0.8337, 0.5018, 0.014], ["C", 0.0033, 0.8334, 0.0124], ["C", 0.0029, 0.3356, 0.0128], ["Si", 0.1664, 0.6669, 0.0512], ["Si", 0.3336, 0.0014, 0.0505], ["Si", 0.1663, 0.1667, 0.0513], ["Si", 0.334, 0.5013, 0.0508], ["Si", 0.5, 0.8338, 0.0505], ["Si", 0.5, 0.3334, 0.0503], ["Si", 0.6672, 0.6669, 0.0509], ["Si", 0.833, 0.0003, 0.0514], ["Si", 0.6674, 0.1671, 0.0508], ["Si", 0.8333, 0.5002, 0.0514], ["Si", 0.0006, 0.8328, 0.0509], ["Si", 0.0002, 0.3333, 0.0511], ["C", 0.1667, 0.5, 0.0639], ["C", 0.3333, 0.8333, 0.0639], ["C", 0.1667, 1.0, 0.0639], ["C", 0.3333, 0.3333, 0.0639], ["C", 0.5, 0.6667, 0.0639], ["C", 0.5, 0.1667, 0.0639], ["C", 0.6667, 0.5, 0.0639], ["C", 0.8333, 0.8333, 0.0639], ["C", 0.6667, 1.0, 0.0639], ["C", 0.8333, 0.3333, 0.0639], ["C", 0.0, 0.6667, 0.0639], ["C", 0.0, 0.1667, 0.0639], ["Si", 0.1667, 0.5, 0.1025], ["Si", 0.3333, 0.8333, 0.1025], ["Si", 0.1667, 1.0, 0.1025], ["Si", 0.3333, 0.3333, 0.1025], ["Si", 0.5, 0.6667, 0.1025], ["Si", 0.5, 0.1667, 0.1025], ["Si", 0.6667, 0.5, 0.1025], ["Si", 0.8333, 0.8333, 0.1025], ["Si", 0.6667, 1.0, 0.1025], ["Si", 0.8333, 0.3333, 0.1025], ["Si", 0.0, 0.6667, 0.1025], ["Si", 0.0, 0.1667, 0.1025], ["C", 0.1667, 0.6667, 0.1153], ["C", 0.3333, 0.0, 0.1153], ["C", 0.1667, 0.1667, 0.1153], ["C", 0.3333, 0.5, 0.1153], ["C", 0.5, 0.8333, 0.1153], ["C", 0.5, 0.3333, 0.1153], ["C", 0.6667, 0.6667, 0.1153], ["C", 0.8333, 0.0, 0.1153], ["C", 0.6667, 0.1667, 0.1153], ["C", 0.8333, 0.5, 0.1153], ["C", 0.0, 0.8333, 0.1153], ["C", 0.0, 0.3333, 0.1153], ["Si", 0.1667, 0.6667, 0.1537], ["Si", 0.3333, 0.0, 0.1537], ["Si", 0.1667, 0.1667, 0.1537], ["Si", 0.3333, 0.5, 0.1537], ["Si", 0.5, 0.8333, 0.1537], ["Si", 0.5, 0.3333, 0.1537], ["Si", 0.6667, 0.6667, 0.1537], ["Si", 0.8333, 0.0, 0.1537], ["Si", 0.6667, 0.1667, 0.1537], ["Si", 0.8333, 0.5, 0.1537], ["Si", 0.0, 0.8333, 0.1537], ["Si", 0.0, 0.3333, 0.1537], ["C", 1.0, 0.5, 0.1664], ["C", 0.1667, 0.8333, 0.1664], ["C", 0.0, 0.0, 0.1664], ["C", 0.1667, 0.3333, 0.1664], ["C", 0.3333, 0.6667, 0.1664], ["C", 0.3333, 0.1667, 0.1664], ["C", 0.5, 0.5, 0.1664], ["C", 0.6667, 0.8333, 0.1664], ["C", 0.5, 1.0, 0.1664], ["C", 0.6667, 0.3333, 0.1664], ["C", 0.8333, 0.6667, 0.1664], ["C", 0.8333, 0.1667, 0.1664], ["Si", 1.0, 0.5, 0.2049], ["Si", 0.1667, 0.8333, 0.2049], ["Si", 0.0, 0.0, 0.2049], ["Si", 0.1667, 0.3333, 0.2049], ["Si", 0.3333, 0.6667, 0.2049], ["Si", 0.3333, 0.1667, 0.2049], ["Si", 0.5, 0.5, 0.2049], ["Si", 0.6667, 0.8333, 0.2049], ["Si", 0.5, 1.0, 0.2049], ["Si", 0.6667, 0.3333, 0.2049], ["Si", 0.8333, 0.6667, 0.2049], ["Si", 0.8333, 0.1667, 0.2049], ["C", 0.1667, 0.6667, 0.2177], ["C", 0.3333, 0.0, 0.2177], ["C", 0.1667, 0.1667, 0.2177], ["C", 0.3333, 0.5, 0.2177], ["C", 0.5, 0.8333, 0.2177], ["C", 0.5, 0.3333, 0.2177], ["C", 0.6667, 0.6667, 0.2177], ["C", 0.8333, 0.0, 0.2177], ["C", 0.6667, 0.1667, 0.2177], ["C", 0.8333, 0.5, 0.2177], ["C", 0.0, 0.8333, 0.2177], ["C", 0.0, 0.3333, 0.2177], ["H", 0.1667, 0.6667, 0.2395], ["H", 0.3333, 0.0, 0.2395], ["H", 0.1667, 0.1667, 0.2395], ["H", 0.3333, 0.5, 0.2395], ["H", 0.5, 0.8333, 0.2395], ["H", 0.5, 0.3333, 0.2395], ["H", 0.6667, 0.6667, 0.2395], ["H", 0.8333, 0.0, 0.2395], ["H", 0.6667, 0.1667, 0.2395], ["H", 0.8333, 0.5, 0.2395], ["H", 0.0, 0.8333, 0.2395], ["H", 0.0, 0.3333, 0.2395], ["O", 0.7984, 0.6253, 0.7856], ["P", 0.7583, 0.4706, 0.7908], ["O", 0.3515, 0.3628, 0.9279], ["O", 0.0824, 0.6283, 0.6599], ["P", 0.5134, 0.4834, 0.9348], ["O", 0.8395, 0.6616, 0.9665], ["O", 0.507, 0.5165, 0.9654], ["Hf", 0.5652, 0.1645, 0.7536], ["O", 0.6927, 0.8477, 0.5913], ["O", 0.2228, 0.2228, 0.6386], ["O", 0.4405, 0.1414, 0.7166], ["O", 0.5605, 0.681, 0.6418], ["Hf", 0.707, 0.7499, 0.7791], ["O", 0.3713, 0.852, 0.9286], ["P", 0.8528, 0.4239, 0.8304], ["O", 0.3744, 0.6071, 0.6773], ["O", 0.6604, 0.6674, 0.6893], ["P", 0.3615, 0.5305, 0.7565], ["O", 0.1126, 0.952, 0.7853], ["O", 0.0044, 0.5092, 0.5935], ["O", 0.224, 0.9326, 0.6913], ["O", 0.9847, 0.9898, 0.9684], ["P", 0.974, 0.5264, 0.6818], ["P", 0.6961, 0.8217, 0.8333], ["O", 0.5097, 0.0165, 0.9661], ["O", 0.0173, 0.2881, 0.7456], ["O", 0.7924, 0.8386, 0.7438], ["Hf", 0.9088, 0.2808, 0.7113], ["O", 0.6229, 0.3007, 0.5905], ["O", 0.1195, 0.3184, 0.6847], ["O", 0.3852, 0.7736, 0.6402], ["Hf", 0.838, 0.0036, 0.9441], ["O", 0.1483, 0.4644, 0.6304], ["O", 0.9408, 0.5374, 0.8493], ["O", 0.8853, 0.3717, 0.6697], ["O", 0.0383, 0.5053, 0.7079], ["P", 0.4738, 0.7439, 0.6602], ["O", 0.7715, 0.6568, 0.6444], ["O", 0.8637, 0.6315, 0.908], ["O", 0.5078, 0.5659, 0.7663], ["O", 0.2311, 0.4313, 0.776], ["Hf", 0.8477, 0.5197, 0.9429], ["O", 0.8466, 0.9037, 0.9108], ["O", 0.0075, 0.9423, 0.6412], ["O", 0.7519, 0.7787, 0.8576], ["O", 0.184, 0.0059, 0.7358], ["O", 0.5538, 0.838, 0.7246], ["Hf", 0.028, 0.1114, 0.6691], ["Hf", 0.2896, 0.4065, 0.6159], ["O", 0.2485, 0.1753, 0.6947], ["Hf", 0.7822, 0.1006, 0.8105], ["O", 0.1178, 0.6482, 0.9277], ["Hf", 0.3239, 0.4043, 0.6901], ["P", 0.2382, 0.7425, 0.946], ["O", 0.1534, 0.3153, 0.5874], ["O", 0.466, 0.4843, 0.5913], ["O", 0.656, 0.941, 0.8382], ["O", 0.1795, 0.8563, 0.6377], ["P", 0.6315, 0.6058, 0.6607], ["O", 0.6975, 0.3515, 0.9666], ["Hf", 0.8344, 0.8274, 0.6133], ["Hf", 0.0406, 0.8093, 0.6698], ["O", 0.9434, 0.9093, 0.6892], ["P", 0.4839, 0.8327, 0.7517], ["O", 0.1849, 0.8346, 0.5899], ["Hf", 0.1892, 0.68, 0.6189], ["Hf", 0.7493, 0.7142, 0.898], ["O", 0.3103, 0.162, 0.5868], ["P", 0.0927, 0.2737, 0.7704], ["O", 0.8993, 0.4594, 0.7972], ["O", 0.1859, 0.3364, 0.9668], ["O", 0.0106, 0.9853, 0.5908], ["O", 0.8964, 0.6117, 0.6882], ["O", 0.6478, 0.9921, 0.9265], ["O", 0.5238, 0.0331, 0.5914], ["O", 0.8517, 0.1973, 0.5891], ["O", 0.9886, 0.4993, 0.968], ["O", 0.5954, 0.8719, 0.674], ["O", 0.3003, 0.1796, 0.9643], ["P", 0.2123, 0.0641, 0.7671], ["O", 0.9246, 0.1438, 0.64], ["O", 0.1916, 0.8296, 0.9659], ["O", 0.8487, 0.1683, 0.9667], ["O", 0.6987, 0.4163, 0.8209], ["O", 0.6761, 0.1301, 0.783], ["O", 0.8169, 0.9106, 0.8093], ["O", 0.4348, 0.132, 0.6276], ["O", 0.3444, 0.6676, 0.7531], ["O", 0.5791, 0.8467, 0.7755], ["O", 0.5062, 0.4481, 0.6621], ["P", 0.2226, 0.2458, 0.9466], ["O", 0.3327, 0.4521, 0.7291], ["O", 0.9982, 0.2172, 0.7949], ["O", 0.8623, 0.0883, 0.6962], ["O", 0.5481, 0.6158, 0.917], ["O", 0.5902, 0.6895, 0.817], ["O", 0.6849, 0.8443, 0.9668], ["O", 0.6195, 0.4373, 0.9274], ["O", 0.8396, 0.6838, 0.5903], ["O", 0.6962, 0.2099, 0.6293], ["O", 0.5038, 0.1212, 0.9194], ["Hf", 0.2106, 0.039, 0.6183], ["O", 0.4271, 0.9362, 0.7526], ["P", 0.5196, 0.0107, 0.9339], ["P", 0.2826, 0.0661, 0.7098], ["P", 0.5676, 0.1677, 0.611], ["O", 0.3067, 0.6716, 0.9653], ["O", 0.6625, 0.375, 0.7685], ["O", 0.375, 0.1525, 0.7703], ["O", 0.7239, 0.2271, 0.7264], ["Hf", 0.7467, 0.8722, 0.7069], ["O", 0.1649, 0.1865, 0.7614], ["Hf", 0.919, 0.3048, 0.6234], ["O", 0.3139, 0.6482, 0.5909], ["O", 0.8217, 0.2686, 0.8345], ["O", 0.1, 0.1587, 0.9283]]}, "structure_after_r2scan": {"lattice_angstrom": [[9.228, 5.328, 0.0], [-9.228, 5.328, 0.0], [0.0, 0.0, 49.152]], "sites_fractional": [["Si", 0.0017, 0.4982, 0.5601], ["Si", 0.1684, 0.8354, 0.5567], ["Si", 0.9987, 0.9956, 0.5571], ["Si", 0.1588, 0.3268, 0.5553], ["Si", 0.3311, 0.6657, 0.5576], ["Si", 0.3284, 0.1677, 0.5567], ["Si", 0.4941, 0.4968, 0.5586], ["Si", 0.6688, 0.8329, 0.5584], ["Si", 0.5052, 0.0027, 0.5571], ["Si", 0.659, 0.3259, 0.5574], ["Si", 0.8325, 0.665, 0.5575], ["Si", 0.835, 0.1657, 0.5552], ["C", 0.1642, 0.6654, 0.5454], ["C", 0.3369, 0.0031, 0.5451], ["C", 0.1625, 0.1626, 0.5436], ["C", 0.3294, 0.4976, 0.545], ["C", 0.5008, 0.8331, 0.546], ["C", 0.4975, 0.3329, 0.5449], ["C", 0.6635, 0.6633, 0.5457], ["C", 0.8332, 0.9976, 0.5444], ["C", 0.6675, 0.1666, 0.5438], ["C", 0.8312, 0.4953, 0.5473], ["C", 0.9992, 0.8303, 0.5442], ["C", 0.9985, 0.3351, 0.5439], ["Si", 0.1654, 0.6656, 0.5066], ["Si", 0.3343, 0.0009, 0.5063], ["Si", 0.1656, 0.1654, 0.5057], ["Si", 0.3328, 0.4997, 0.5064], ["Si", 0.5004, 0.8334, 0.5067], ["Si", 0.4995, 0.3335, 0.5063], ["Si", 0.6657, 0.6659, 0.5068], ["Si", 0.8334, 0.9991, 0.5061], ["Si", 0.6666, 0.1667, 0.5058], ["Si", 0.8333, 0.4989, 0.5071], ["Si", 0.9997, 0.8328, 0.5061], ["Si", 1.0, 0.3346, 0.5058], ["C", 0.1667, 0.5, 0.4936], ["C", 0.3333, 0.8333, 0.4936], ["C", 0.1667, 1.0, 0.4936], ["C", 0.3333, 0.3333, 0.4936], ["C", 0.5, 0.6667, 0.4936], ["C", 0.5, 0.1667, 0.4936], ["C", 0.6667, 0.5, 0.4936], ["C", 0.8333, 0.8333, 0.4936], ["C", 0.6667, 1.0, 0.4936], ["C", 0.8333, 0.3333, 0.4936], ["C", 0.0, 0.6667, 0.4936], ["C", 0.0, 0.1667, 0.4936], ["Si", 0.1667, 0.5, 0.4551], ["Si", 0.3333, 0.8333, 0.4551], ["Si", 0.1667, 1.0, 0.4551], ["Si", 0.3333, 0.3333, 0.4551], ["Si", 0.5, 0.6667, 0.4551], ["Si", 0.5, 0.1667, 0.4551], ["Si", 0.6667, 0.5, 0.4551], ["Si", 0.8333, 0.8333, 0.4551], ["Si", 0.6667, 1.0, 0.4551], ["Si", 0.8333, 0.3333, 0.4551], ["Si", 0.0, 0.6667, 0.4551], ["Si", 0.0, 0.1667, 0.4551], ["C", 0.1667, 0.6667, 0.4423], ["C", 0.3333, 0.0, 0.4423], ["C", 0.1667, 0.1667, 0.4423], ["C", 0.3333, 0.5, 0.4423], ["C", 0.5, 0.8333, 0.4423], ["C", 0.5, 0.3333, 0.4423], ["C", 0.6667, 0.6667, 0.4423], ["C", 0.8333, 0.0, 0.4423], ["C", 0.6667, 0.1667, 0.4423], ["C", 0.8333, 0.5, 0.4423], ["C", 0.0, 0.8333, 0.4423], ["C", 0.0, 0.3333, 0.4423], ["Si", 0.1667, 0.6667, 0.4038], ["Si", 0.3333, 0.0, 0.4038], ["Si", 0.1667, 0.1667, 0.4038], ["Si", 0.3333, 0.5, 0.4038], ["Si", 0.5, 0.8333, 0.4038], ["Si", 0.5, 0.3333, 0.4038], ["Si", 0.6667, 0.6667, 0.4038], ["Si", 0.8333, 0.0, 0.4038], ["Si", 0.6667, 0.1667, 0.4038], ["Si", 0.8333, 0.5, 0.4038], ["Si", 0.0, 0.8333, 0.4038], ["Si", 0.0, 0.3333, 0.4038], ["C", 1.0, 0.5, 0.3912], ["C", 0.1667, 0.8333, 0.3912], ["C", 0.0, 0.0, 0.3912], ["C", 0.1667, 0.3333, 0.3912], ["C", 0.3333, 0.6667, 0.3912], ["C", 0.3333, 0.1667, 0.3912], ["C", 0.5, 0.5, 0.3912], ["C", 0.6667, 0.8333, 0.3912], ["C", 0.5, 1.0, 0.3912], ["C", 0.6667, 0.3333, 0.3912], ["C", 0.8333, 0.6667, 0.3912], ["C", 0.8333, 0.1667, 0.3912], ["Si", 1.0, 0.5, 0.3526], ["Si", 0.1667, 0.8333, 0.3526], ["Si", 0.0, 0.0, 0.3526], ["Si", 0.1667, 0.3333, 0.3526], ["Si", 0.3333, 0.6667, 0.3526], ["Si", 0.3333, 0.1667, 0.3526], ["Si", 0.5, 0.5, 0.3526], ["Si", 0.6667, 0.8333, 0.3526], ["Si", 0.5, 1.0, 0.3526], ["Si", 0.6667, 0.3333, 0.3526], ["Si", 0.8333, 0.6667, 0.3526], ["Si", 0.8333, 0.1667, 0.3526], ["C", 0.1667, 0.6667, 0.3398], ["C", 0.3333, 0.0, 0.3398], ["C", 0.1667, 0.1667, 0.3398], ["C", 0.3333, 0.5, 0.3398], ["C", 0.5, 0.8333, 0.3398], ["C", 0.5, 0.3333, 0.3398], ["C", 0.6667, 0.6667, 0.3398], ["C", 0.8333, 0.0, 0.3398], ["C", 0.6667, 0.1667, 0.3398], ["C", 0.8333, 0.5, 0.3398], ["C", 0.0, 0.8333, 0.3398], ["C", 0.0, 0.3333, 0.3398], ["H", 0.1667, 0.6667, 0.318], ["H", 0.3333, 0.0, 0.318], ["H", 0.1667, 0.1667, 0.318], ["H", 0.3333, 0.5, 0.318], ["H", 0.5, 0.8333, 0.318], ["H", 0.5, 0.3333, 0.318], ["H", 0.6667, 0.6667, 0.318], ["H", 0.8333, 0.0, 0.318], ["H", 0.6667, 0.1667, 0.318], ["H", 0.8333, 0.5, 0.318], ["H", 0.0, 0.8333, 0.318], ["H", 0.0, 0.3333, 0.318], ["Si", 0.9977, 0.4978, 0.0012], ["Si", 0.1699, 0.8326, 0.0001], ["Si", 0.9954, 0.9966, 0.0012], ["Si", 0.1667, 0.3329, 0.0012], ["Si", 0.3299, 0.6691, 0.9998], ["Si", 0.3268, 0.1683, 0.9991], ["Si", 0.5024, 0.5042, 0.0001], ["Si", 0.6701, 0.8358, 1.0], ["Si", 0.5053, 0.0055, 0.9995], ["Si", 0.6729, 0.3367, 0.9986], ["Si", 0.8368, 0.6665, 0.0], ["Si", 0.8369, 0.1669, 0.9995], ["C", 0.1661, 0.6667, 0.0135], ["C", 0.3351, 0.0042, 0.0113], ["C", 0.1646, 0.1662, 0.0134], ["C", 0.3345, 0.5032, 0.012], ["C", 0.4995, 0.8344, 0.0118], ["C", 0.4993, 0.3336, 0.0107], ["C", 0.6687, 0.6674, 0.0124], ["C", 0.8324, 0.0002, 0.0143], ["C", 0.6697, 0.1693, 0.0123], ["C", 0.8332, 0.5007, 0.014], ["C", 0.0035, 0.833, 0.0126], ["C", 0.0022, 0.3336, 0.0131], ["Si", 0.1663, 0.6667, 0.0514], ["Si", 0.3336, 0.0012, 0.0506], ["Si", 0.166, 0.1663, 0.0514], ["Si", 0.3335, 0.501, 0.051], ["Si", 0.5001, 0.8337, 0.0507], ["Si", 0.5, 0.3331, 0.0503], ["Si", 0.6673, 0.6667, 0.0509], ["Si", 0.8328, 0.0001, 0.0515], ["Si", 0.6676, 0.1672, 0.0507], ["Si", 0.833, 0.4999, 0.0514], ["Si", 0.0006, 0.8326, 0.051], ["Si", 0.0, 0.3328, 0.0512], ["C", 0.1667, 0.5, 0.0639], ["C", 0.3333, 0.8333, 0.0639], ["C", 0.1667, 1.0, 0.0639], ["C", 0.3333, 0.3333, 0.0639], ["C", 0.5, 0.6667, 0.0639], ["C", 0.5, 0.1667, 0.0639], ["C", 0.6667, 0.5, 0.0639], ["C", 0.8333, 0.8333, 0.0639], ["C", 0.6667, 1.0, 0.0639], ["C", 0.8333, 0.3333, 0.0639], ["C", 0.0, 0.6667, 0.0639], ["C", 0.0, 0.1667, 0.0639], ["Si", 0.1667, 0.5, 0.1025], ["Si", 0.3333, 0.8333, 0.1025], ["Si", 0.1667, 1.0, 0.1025], ["Si", 0.3333, 0.3333, 0.1025], ["Si", 0.5, 0.6667, 0.1025], ["Si", 0.5, 0.1667, 0.1025], ["Si", 0.6667, 0.5, 0.1025], ["Si", 0.8333, 0.8333, 0.1025], ["Si", 0.6667, 1.0, 0.1025], ["Si", 0.8333, 0.3333, 0.1025], ["Si", 0.0, 0.6667, 0.1025], ["Si", 0.0, 0.1667, 0.1025], ["C", 0.1667, 0.6667, 0.1153], ["C", 0.3333, 0.0, 0.1153], ["C", 0.1667, 0.1667, 0.1153], ["C", 0.3333, 0.5, 0.1153], ["C", 0.5, 0.8333, 0.1153], ["C", 0.5, 0.3333, 0.1153], ["C", 0.6667, 0.6667, 0.1153], ["C", 0.8333, 0.0, 0.1153], ["C", 0.6667, 0.1667, 0.1153], ["C", 0.8333, 0.5, 0.1153], ["C", 0.0, 0.8333, 0.1153], ["C", 0.0, 0.3333, 0.1153], ["Si", 0.1667, 0.6667, 0.1537], ["Si", 0.3333, 0.0, 0.1537], ["Si", 0.1667, 0.1667, 0.1537], ["Si", 0.3333, 0.5, 0.1537], ["Si", 0.5, 0.8333, 0.1537], ["Si", 0.5, 0.3333, 0.1537], ["Si", 0.6667, 0.6667, 0.1537], ["Si", 0.8333, 0.0, 0.1537], ["Si", 0.6667, 0.1667, 0.1537], ["Si", 0.8333, 0.5, 0.1537], ["Si", 0.0, 0.8333, 0.1537], ["Si", 0.0, 0.3333, 0.1537], ["C", 1.0, 0.5, 0.1664], ["C", 0.1667, 0.8333, 0.1664], ["C", 0.0, 0.0, 0.1664], ["C", 0.1667, 0.3333, 0.1664], ["C", 0.3333, 0.6667, 0.1664], ["C", 0.3333, 0.1667, 0.1664], ["C", 0.5, 0.5, 0.1664], ["C", 0.6667, 0.8333, 0.1664], ["C", 0.5, 1.0, 0.1664], ["C", 0.6667, 0.3333, 0.1664], ["C", 0.8333, 0.6667, 0.1664], ["C", 0.8333, 0.1667, 0.1664], ["Si", 1.0, 0.5, 0.2049], ["Si", 0.1667, 0.8333, 0.2049], ["Si", 0.0, 0.0, 0.2049], ["Si", 0.1667, 0.3333, 0.2049], ["Si", 0.3333, 0.6667, 0.2049], ["Si", 0.3333, 0.1667, 0.2049], ["Si", 0.5, 0.5, 0.2049], ["Si", 0.6667, 0.8333, 0.2049], ["Si", 0.5, 1.0, 0.2049], ["Si", 0.6667, 0.3333, 0.2049], ["Si", 0.8333, 0.6667, 0.2049], ["Si", 0.8333, 0.1667, 0.2049], ["C", 0.1667, 0.6667, 0.2177], ["C", 0.3333, 0.0, 0.2177], ["C", 0.1667, 0.1667, 0.2177], ["C", 0.3333, 0.5, 0.2177], ["C", 0.5, 0.8333, 0.2177], ["C", 0.5, 0.3333, 0.2177], ["C", 0.6667, 0.6667, 0.2177], ["C", 0.8333, 0.0, 0.2177], ["C", 0.6667, 0.1667, 0.2177], ["C", 0.8333, 0.5, 0.2177], ["C", 0.0, 0.8333, 0.2177], ["C", 0.0, 0.3333, 0.2177], ["H", 0.1667, 0.6667, 0.2395], ["H", 0.3333, 0.0, 0.2395], ["H", 0.1667, 0.1667, 0.2395], ["H", 0.3333, 0.5, 0.2395], ["H", 0.5, 0.8333, 0.2395], ["H", 0.5, 0.3333, 0.2395], ["H", 0.6667, 0.6667, 0.2395], ["H", 0.8333, 0.0, 0.2395], ["H", 0.6667, 0.1667, 0.2395], ["H", 0.8333, 0.5, 0.2395], ["H", 0.0, 0.8333, 0.2395], ["H", 0.0, 0.3333, 0.2395], ["O", 0.8159, 0.5799, 0.7846], ["P", 0.7722, 0.4271, 0.7926], ["O", 0.3488, 0.3575, 0.9287], ["O", 0.072, 0.5799, 0.6605], ["P", 0.5009, 0.4941, 0.9353], ["O", 0.8452, 0.6607, 0.9668], ["O", 0.4982, 0.5162, 0.9662], ["Hf", 0.5662, 0.1168, 0.7573], ["O", 0.6908, 0.8372, 0.5916], ["O", 0.2318, 0.1888, 0.6422], ["O", 0.4465, 0.0917, 0.7185], ["O", 0.5935, 0.6709, 0.6439], ["Hf", 0.7349, 0.715, 0.7803], ["O", 0.3726, 0.8533, 0.929], ["P", 0.896, 0.391, 0.829], ["O", 0.3994, 0.5823, 0.6793], ["O", 0.6793, 0.6379, 0.6909], ["P", 0.3837, 0.4887, 0.7576], ["O", 0.097, 0.8974, 0.7835], ["O", 0.0148, 0.4921, 0.5947], ["O", 0.2297, 0.9034, 0.6893], ["O", 0.9822, 0.9874, 0.969], ["P", 0.9795, 0.495, 0.6858], ["P", 0.7087, 0.7807, 0.8343], ["O", 0.5116, 0.0147, 0.9664], ["O", 0.0382, 0.2642, 0.7466], ["O", 0.8149, 0.8122, 0.7449], ["Hf", 0.9138, 0.249, 0.7137], ["O", 0.6255, 0.2929, 0.5911], ["O", 0.1344, 0.2904, 0.6855], ["O", 0.4017, 0.746, 0.6431], ["Hf", 0.835, 0.9952, 0.9442], ["O", 0.1811, 0.4405, 0.6315], ["O", 0.0134, 0.5059, 0.8439], ["O", 0.8738, 0.3374, 0.6772], ["O", 0.0561, 0.4774, 0.7105], ["P", 0.4951, 0.7203, 0.6625], ["O", 0.7974, 0.6353, 0.6464], ["O", 0.8707, 0.6115, 0.907], ["O", 0.5315, 0.5277, 0.7673], ["O", 0.256, 0.3824, 0.7773], ["Hf", 0.8558, 0.5175, 0.9439], ["O", 0.8343, 0.8682, 0.9141], ["O", 0.0229, 0.9158, 0.6401], ["O", 0.7557, 0.7426, 0.86], ["O", 0.1872, 0.9565, 0.735], ["O", 0.5659, 0.789, 0.7266], ["Hf", 0.0392, 0.0867, 0.6689], ["Hf", 0.2944, 0.3497, 0.614], ["O", 0.2663, 0.1486, 0.6975], ["Hf", 0.796, 0.0594, 0.8118], ["O", 0.1209, 0.6452, 0.9286], ["Hf", 0.3383, 0.3731, 0.6899], ["P", 0.241, 0.7424, 0.9466], ["O", 0.1357, 0.3023, 0.5886], ["O", 0.468, 0.4783, 0.5918], ["O", 0.6631, 0.8974, 0.8375], ["O", 0.1902, 0.8166, 0.6382], ["P", 0.6544, 0.583, 0.6618], ["O", 0.6946, 0.3535, 0.9662], ["Hf", 0.8358, 0.8215, 0.6134], ["Hf", 0.0405, 0.7715, 0.6687], ["O", 0.9548, 0.8822, 0.6881], ["P", 0.5011, 0.7884, 0.7539], ["O", 0.1828, 0.8531, 0.5896], ["Hf", 0.206, 0.6425, 0.6223], ["Hf", 0.7377, 0.6785, 0.9013], ["O", 0.3069, 0.1732, 0.5901], ["P", 0.1078, 0.234, 0.7704], ["O", 0.9098, 0.4062, 0.7945], ["O", 0.1822, 0.3305, 0.9673], ["O", 0.998, 0.9787, 0.5908], ["O", 0.9173, 0.5931, 0.6934], ["O", 0.6489, 0.9933, 0.9265], ["O", 0.5359, 0.0258, 0.5911], ["O", 0.8449, 0.1713, 0.588], ["O", 0.9903, 0.4933, 0.9688], ["O", 0.6118, 0.8494, 0.677], ["O", 0.2956, 0.1739, 0.9648], ["P", 0.2057, 0.0095, 0.7662], ["O", 0.9341, 0.1212, 0.6399], ["O", 0.1933, 0.828, 0.9664], ["O", 0.848, 0.1614, 0.967], ["O", 0.7456, 0.3997, 0.8245], ["O", 0.68, 0.0858, 0.7862], ["O", 0.8362, 0.8713, 0.8114], ["O", 0.448, 0.1154, 0.6277], ["O", 0.3628, 0.6246, 0.7571], ["O", 0.6029, 0.8087, 0.777], ["O", 0.5268, 0.4267, 0.6617], ["P", 0.2184, 0.2395, 0.9472], ["O", 0.3545, 0.4186, 0.7295], ["O", 0.0126, 0.1751, 0.7948], ["O", 0.8794, 0.0614, 0.6987], ["O", 0.5231, 0.6203, 0.9177], ["O", 0.612, 0.6477, 0.8173], ["O", 0.6835, 0.8419, 0.9674], ["O", 0.6266, 0.4734, 0.9269], ["O", 0.8375, 0.6762, 0.5909], ["O", 0.7164, 0.2066, 0.6282], ["O", 0.5051, 0.124, 0.9205], ["Hf", 0.2216, 0.0025, 0.6186], ["O", 0.442, 0.8897, 0.7553], ["P", 0.5205, 0.011, 0.9343], ["P", 0.2919, 0.0284, 0.7098], ["P", 0.5829, 0.1599, 0.6107], ["O", 0.3096, 0.6727, 0.9659], ["O", 0.6506, 0.3211, 0.7749], ["O", 0.3662, 0.0909, 0.7723], ["O", 0.7349, 0.1888, 0.732], ["Hf", 0.765, 0.8433, 0.7085], ["O", 0.1675, 0.1378, 0.76], ["Hf", 0.9378, 0.2811, 0.6196], ["O", 0.3247, 0.6669, 0.5905], ["O", 0.8478, 0.2322, 0.835], ["O", 0.0978, 0.1533, 0.9284]]}, "definitions": "The barrier for holes is the channel's valence edge less the insulator's, and that for electrons is the insulator's conduction edge less the channel's. By our own rule, the glass's valence edge passes over one filled level for every 20 anions, which in oxides usually puts it 0.2 to 0.7 eV under the highest, and with nitrogen can put it further. Its conduction edge passes over up to as many empty levels that are spread over fewer than ten atoms.", "run_times": ["r²SCAN and HSE06 on the channel's crystal (8 atoms): 8 s on 16 vCPUs (Intel Xeon).", "melt, quench and vibrations of the glass with PET-MAD, 6 runs (104 atoms): 1,494 to 1,848 s each on 4 vCPUs (AMD EPYC).", "r²SCAN relaxation of the glass in the DFT code, 6 runs (104 atoms): 165 to 645 s each on 16 vCPUs (AMD EPYC, Intel Xeon).", "levels of the glass in the DFT code, once with HSE06 and twice with dielectric-dependent PBE0, 6 runs (104 atoms): 415 to 674 s each on 16 vCPUs (AMD EPYC, Intel Xeon).", "melt and quench of the insulator on the channel with PET-MAD, 10 runs (284 atoms): 858 to 2,863 s each on 16 vCPUs (AMD EPYC, Intel Xeon).", "r²SCAN relaxation of the stack in the DFT code, 10 runs (380 atoms): 265 to 734 s each on 16 vCPUs (AMD EPYC, Intel Xeon)."]}